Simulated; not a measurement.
{"formula": "CeAu2Al2", "space_group": "P4/nmm", "property": "Bader charges", "method": {"name": "r²SCAN, with Bader's analysis of the density", "program": "our DFT code", "known_error": "In our tests on over 100 crystals, our DFT code's and VASP's mean charges of an element differed by 0.01 e in the median, and by about 0.3 e at most, in perchlorates, where our DFT code's match a calculation with all the electrons."}, "notes": ["Sites are numbered by element in the order of the structure's list, and are given only where an element's atoms differ by 0.05 e or more.", "A Bader charge is not an oxidation state: in a salt it's usually smaller, and in an alloy it also counts how the atoms share the space.", "Our own script averages the atoms' charges, and gives any maximum of the density on a bond between two like atoms of a non-metal or metalloid to those atoms.", "Electrons between the atoms, as in an electride, count as an atom's unless the density has a maximum there.", "The values leave out spin–orbit coupling.", "The remaining notes are on the crystal's structure and ground state.", "r²SCAN leaves the 4f electron of trivalent Ce at the Fermi level, which can make an insulator a metal. A partly filled 4f shell has several states in r²SCAN, and a calculation can end in one that is up to 0.1 eV per atom above the lowest.", "r²SCAN can give a metal moments that are too large, or that the real one lacks, and can choose the wrong order."], "structure": {"origin_choice": 2, "cell": {"a": 4.429, "c": 10.401}, "sites": [["Ce", "2c", 0.25, 0.25, 0.2502], ["Au", "2a", 0.75, 0.25, 0], ["Au", "2c", 0.25, 0.25, 0.6295], ["Al", "2b", 0.75, 0.25, 0.5], ["Al", "2c", 0.25, 0.25, 0.8708]], "relaxed_in": "r²SCAN", "starting_structure": "a calculated one from the Materials Project"}, "values": {"mean_charges_e": {"Ce": 1.58, "Au": -2.42, "Al": 1.63}, "charges_of_unlike_sites_e": {"Au1": -1.83, "Au2": -3.0}, "mean_basin_volumes_Å3": {"Ce": 21.6, "Au": 31.4, "Al": 8.8}}, "ground_state": {"method": "r²SCAN", "program": "our DFT code", "energy_above_hull_meV_per_atom": 0, "magnetic_order": "antiferromagnetic"}, "run_times": {"this_property": ["Our DFT code, r²SCAN single point with Bader charges (20 atoms, 216 k-points, spin-polarised): 69 s on 16 vCPUs (AMD EPYC)."]}}